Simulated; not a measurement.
{"formula": "LaY2Mg9", "space_group": "R-3m", "property": "magnetic ground state among collinear orders", "method": {"name": "r²SCAN", "program": "dft", "known_error": "On metals with no moment on V to Ni or in an f shell in our tests, it told rightly whether a magnet has a net moment or is an antiferromagnet in 4 of 7, gave moments to 7 of 18 that have no magnetic order, and made weak magnets' moments several times too large. Its competing phases and elements may have used any of our builds. Put on one zero, their energies agreed within 0.13 meV per atom in nine of ten, but about one magnetic run in fifty ended in another state."}, "notes": ["The moments are spins alone, and a site's is that within a sphere whose radius is about 0.4 of its atom's shortest bond."], "caution": "Some of these results are doubtful; see the notes after them.", "values": {"magnetic_order": "antiferromagnetic", "kind_of_order_is_decided_in_this_method": false, "net_moment_μB_per_formula_unit": 0.0, "site_moments_μB": {"Y": [0.2, -0.2]}, "list_of_orders": [{"order": "the ground state's order (spins opposed in none of the Y–Y pairs at 3.75 Å and all at 8.50 Å)", "energy_meV_per_magnetic_atom": -1.7}, {"order": "spins opposed in 1/3 of the Y–Y pairs at 3.75 Å and none at 8.50 Å", "energy_meV_per_magnetic_atom": -1.0}, {"order": "parallel spins", "energy_meV_per_magnetic_atom": 0}, {"order": "no moments", "energy_meV_per_magnetic_atom": 0.1}]}, "structure": {"cell": {"a": 6.07, "c": 29.497}, "sites": [["La", "3a", 0, 0, 0], ["Y", "6c", 0, 0, 0.1441], ["Mg", "3b", 0, 0, 0.5], ["Mg", "6c", 0, 0, 0.3341], ["Mg", "18h", 0.1642, 0.8358, 0.2487]], "relaxed_in": "r²SCAN", "starting_structure": "a calculated one from the Alexandria database"}, "ground_state": {"method": "r²SCAN", "program": "dft", "energy_above_hull_meV_per_atom": 17}, "notes_on_the_results": {"notes": ["By their coarse meshes of k-points, the list's energies can be several meV off.", "The magnetic order is undecided, since the lowest states are too close to rank with confidence. One of them has a net moment of 1.0 μB per formula unit, and the values are for another. Spins are parallel out to 7.13 Å, and opposed in all of the Y–Y pairs at 8.50 Å and in none at 9.37 Å. The spins form (001) layers 1.3 to 8.5 Å apart, two up and two down. DFT often gives a metal weak moments that the real one lacks, so this one's may not be real.", "This is the lowest state found from nine collinear starts. The list's distances and energies, per Y, are from rougher runs with fewer k-points, on the structure relaxed from parallel spins. With the full k-points, and relaxed only where that promised a gain, this state lies 2.5 meV per Y below parallel spins. Relaxing this order promised next to no gain, so its structure is the one to which the parallel start relaxed."]}}